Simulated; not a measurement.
{"formula": "Ba8Al3", "space_group": "P-1", "property": "relaxed structure and formation energy", "method": {"name": "r²SCAN", "program": "dft", "known_error": "On alloys and other crystals with few anions or none in our tests, it missed measured formation enthalpies by 0.05 eV per atom and volumes by 1.5% on average. Its competing phases and elements may have used any of our builds. Put on one zero, their energies agreed within 0.13 meV per atom in nine of ten, but about one magnetic run in fifty ended in another state."}, "notes": ["A learned potential took the relaxation's first steps, and DFT finished it. No distortion of lower symmetry was looked for, except any that an order of spins or orbitals brings, so the crystal may be unstable against one.", "The hull is built from a list of measured and predicted phases of these elements, in the same method. Most of those were relaxed by a learned potential and then loosely by DFT, which in a few left the potential's cell as it was.", "The states at the Fermi level are averaged over about 0.1 eV.", "A label such as Ba1 counts that element's sites, in the structure's order.", "The formation energy is relative to bcc Ba and fcc Al.", "Our list of phases has no other structure of this formula, so none was compared."], "caution": "Some of these results are doubtful; see the notes after them.", "structure": {"cell": {"a": 10.603, "b": 10.625, "c": 10.692, "alpha": 98.96, "beta": 100.54, "gamma": 120.03}, "sites": [["Ba", "2i", 0.0348, 0.4368, 0.3349], ["Ba", "2i", 0.0776, 0.7309, 0.1042], ["Ba", "2i", 0.1182, 0.0967, 0.3515], ["Ba", "2i", 0.2297, 0.3564, 0.699], ["Ba", "2i", 0.2982, 0.0043, 0.8904], ["Ba", "2i", 0.3293, 0.3777, 0.1112], ["Ba", "2i", 0.4562, 0.7883, 0.7008], ["Ba", "2i", 0.4642, 0.7968, 0.3491], ["Al", "1a", 0, 0, 0], ["Al", "1h", 0.5, 0.5, 0.5], ["Al", "2i", 0.1735, 0.8327, 0.4969], ["Al", "2i", 0.3232, 0.6612, 0.9707]], "relaxed_in": "r²SCAN", "before_relaxation": {"source": "a guess, made by putting other elements into another crystal's structure, and relaxing or resizing it with learned potentials", "space_group": "P-1", "cell": {"a": 10.497, "b": 10.555, "c": 10.652, "alpha": 99.21, "beta": 100.74, "gamma": 119.7}, "sites": [["Ba", "2i", 0.0304, 0.4367, 0.3301], ["Ba", "2i", 0.0795, 0.7324, 0.1055], ["Ba", "2i", 0.1237, 0.1036, 0.3519], ["Ba", "2i", 0.2235, 0.3483, 0.6958], ["Ba", "2i", 0.3026, 0.0077, 0.8884], ["Ba", "2i", 0.3355, 0.3822, 0.1117], ["Ba", "2i", 0.4505, 0.7826, 0.6985], ["Ba", "2i", 0.4597, 0.7949, 0.3522], ["Al", "1a", 0, 0, 0], ["Al", "1h", 0.5, 0.5, 0.5], ["Al", "2i", 0.1753, 0.8384, 0.4994], ["Al", "2i", 0.3202, 0.6576, 0.9678]]}}, "values": {"formation_energy_eV_per_atom": -0.112, "energy_above_hull_meV_per_atom": 31, "cohesive_energy_eV_per_atom": 2.57, "band_gap_eV": 0.0, "states_at_fermi_level_per_eV_per_atom": 0.41, "unenhanced_sommerfeld_coefficient_mJ_per_K2_per_mol_of_atoms": 0.97, "density_g_per_cm3": 3.99, "volume_Å3_per_atom": 44.59, "magnetic_order": "ferromagnetic", "kind_of_order_is_decided_in_this_method": false, "net_moment_μB_per_formula_unit": 0.99, "dimensions_of_bonding": 3, "is_polar": false, "nearest_neighbours_Å": {"Ba–Al": 3.51}, "neighbours": {"Ba1": "3 Al (1 at 3.61, 1 at 3.67 and 1 at 4.08 Å) and 11 Ba at 3.91 to 4.64 Å [1 more Al at 4.59 Å]", "Ba2 and Ba5": "4 Al at 3.51 to 4.01 Å and 8 Ba at 3.98 to 4.54 Å", "Ba3 and Ba6": "4 Al at 3.54 to 4.14 Å and 9 Ba at 3.84 to 4.60 Å", "Ba4": "3 Al (1 at 3.57, 1 at 3.68 and 1 at 3.73 Å) and 9 Ba at 3.84 to 4.47 Å", "Ba7": "3 Al (1 at 3.60, 1 at 3.65 and 1 at 3.73 Å) and 10 Ba at 3.79 to 4.75 Å", "Ba8": "4 Al at 3.67 to 3.91 Å and 8 Ba at 3.79 to 4.45 Å", "Al1": "8 Ba at 3.54 to 3.62 Å [cube]", "Al2": "10 Ba (4 at 3.73, 2 at 3.91 and 4 at 3.93 Å)", "Al3 and Al4": "10 Ba at 3.51 to 4.14 Å"}, "lowest_mixture_of_other_formulas": [{"formula": "Ba", "share_of_atoms": 0.509}, {"formula": "Ba4Al5", "space_group": "P6_3/mmc", "share_of_atoms": 0.491, "formation_energy_eV_per_atom": -0.292, "structure_is_from": "the Materials Project"}], "energy_above_that_mixture_meV_per_atom": 31}, "notes_on_the_results": {"notes": ["The relaxed crystal is itself among the listed phases, one built by analogy with a form of Ca₈Al₃.", "The magnetic order is undecided, since the lowest states are too close to rank with confidence. DFT often gives a metal weak moments that the real one lacks, so this one's may not be real."]}, "run_times": {"relaxation_and_ground_state": ["The learned potential PET-MAD, first guess at the structure, which DFT may not use (22 atoms): 10 s on 4 vCPUs (AMD EPYC).", "r²SCAN single point, 15 runs: from 15 s (22 atoms, 48 k-points, light settings) to 3.5 min (88 atoms, 16 k-points, spin-polarised, light settings) on 16 vCPUs, summing to 17 min.", "r²SCAN relaxation, 6 runs (spin-polarised): from 2.7 min (22 atoms, 120 k-points, 2 steps) to 18 min (88 atoms, 16 k-points, 6 steps) on 16 vCPUs (AMD EPYC), summing to 39 min.", "r²SCAN relaxation (88 atoms, 30 k-points, spin-polarised, 2 steps): 3.5 min on 32 vCPUs (AMD EPYC).", "r²SCAN single point with band energies, 2 runs (22 atoms, 120 k-points, spin-polarised): 3.3 min (bands at 52 k-points) and 3.5 min (bands at 175 k-points) on 16 vCPUs (AMD EPYC).", "Together these used 19 vCPU-hours."]}}